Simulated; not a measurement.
{"formula": "Sc4CoNi2Ir", "space_group": "R-3m", "property": "relaxed structure and formation energy", "method": {"name": "r²SCAN", "program": "dft", "known_error": "On magnetic metals in our tests, it missed measured formation enthalpies by 0.08 eV per atom and volumes by 2% on average. Its competing phases and elements may have used any of our builds. Put on one zero, their energies agreed within 0.13 meV per atom in nine of ten, but about one magnetic run in fifty ended in another state."}, "notes": ["A learned potential took the relaxation's first steps, and DFT finished it. No distortion of lower symmetry was looked for, except any that an order of spins or orbitals brings, so the crystal may be unstable against one.", "The values with spin–orbit coupling rest on a further run, with no atom moved and the spins started along c. All the others leave it out.", "The hull is built from a list of measured and predicted phases of these elements, in the same method. Most of those were relaxed by a learned potential and then loosely by DFT, which in a few left the potential's cell as it was.", "In our tests the cohesive energies of 22 transition metals missed by 0.4 eV per atom on average, and a compound carries its elements' errors in proportion.", "The states at the Fermi level are averaged over about 0.1 eV.", "A label such as Sc1 counts that element's sites, in the structure's order.", "Our list of phases has no other structure of this formula, so none was compared.", "r²SCAN puts the magnetic metals Cr, Fe and Co too low in energy beside many of their compounds, so one that has been made can seem unstable, most of all where that element is among its competing phases. In our tests, the formation energies of CoSb, Co₂P, Zr₂Co, HfCo₂, FeGe, FeSi and Cr₃Si lay about 0.1 to 0.2 eV per atom above measured ones, but those of Pt's alloys with Cr or Fe (CrPt₃, FePt, FePt₃ and Fe₃Pt) lay about as far below.", "r²SCAN can give a metal moments that are too large, or that the real one lacks, and can choose the wrong order."], "caution": "Some of these results are doubtful; see the notes after them.", "values": {"formation_energy_eV_per_atom": -0.603, "energy_above_hull_meV_per_atom": 10, "cohesive_energy_eV_per_atom": 5.26, "band_gap_eV": 0.0, "states_at_fermi_level_per_eV_per_atom": 0.46, "unenhanced_sommerfeld_coefficient_mJ_per_K2_per_mol_of_atoms": 1.08, "density_g_per_cm3": 7.1, "volume_Å3_per_atom": 16.02, "magnetic_order": "ferromagnetic", "kind_of_order_is_decided_in_this_method": false, "net_moment_μB_per_formula_unit": 1.88, "formation_energy_with_spin_orbit_eV_per_atom": -0.599, "band_gap_with_spin_orbit_eV": 0.0, "states_at_fermi_level_with_spin_orbit_per_eV_per_atom": 0.47, "dimensions_of_bonding": 3, "is_polar": false, "nearest_neighbours_Å": {"Sc–Co": 2.73, "Sc–Ni": 2.74, "Sc–Ir": 2.76}, "neighbours": {"Sc1": "1 Co at 2.73 Å, 4 Ni (3 at 2.74 and 1 at 2.76 Å), 3 Ir at 2.76 Å and 6 Sc (3 at 3.17 and 3 at 3.20 Å)", "Sc2": "4 Ni (1 at 2.74 and 3 at 2.76 Å), 3 Co at 2.74 Å, 1 Ir at 2.77 Å and 6 Sc (3 at 3.16 and 3 at 3.17 Å)", "Co": "8 Sc (2 at 2.73 and 6 at 2.74 Å) and 6 Ni at 3.18 Å", "Ni": "8 Sc (4 at 2.74 and 4 at 2.76 Å), 3 Ir at 3.17 Å and 3 Co at 3.18 Å", "Ir": "8 Sc (6 at 2.76 and 2 at 2.77 Å) and 6 Ni at 3.17 Å"}, "lowest_mixture_of_other_formulas": [{"formula": "Sc2NiIr", "space_group": "Fm-3m", "share_of_atoms": 0.5, "formation_energy_eV_per_atom": -0.826, "structure_is_from": "the Materials Project"}, {"formula": "Sc2CoNi", "space_group": "P4/mmm", "share_of_atoms": 0.5, "formation_energy_eV_per_atom": -0.401, "structure_is_from": "Alexandria"}], "energy_above_that_mixture_meV_per_atom": 10}, "structure": {"cell": {"a": 4.491, "c": 22.017}, "sites": [["Sc", "6c", 0, 0, 0.124], ["Sc", "6c", 0, 0, 0.3742], ["Co", "3a", 0, 0, 0], ["Ni", "6c", 0, 0, 0.2496], ["Ir", "3b", 0, 0, 0.5]], "relaxed_in": "r²SCAN", "before_relaxation": {"source": "a calculated one from the Alexandria database", "space_group": "R-3m", "cell": {"a": 4.497, "c": 21.962}, "sites": [["Sc", "6c", 0, 0, 0.1231], ["Sc", "6c", 0, 0, 0.3732], ["Co", "3a", 0, 0, 0], ["Ni", "6c", 0, 0, 0.2498], ["Ir", "3b", 0, 0, 0.5]]}}, "notes_on_the_results": {"notes": ["The formation energy is relative to hcp Sc (ferromagnetic in r²SCAN, unlike the real metal; the moments lower that metal by about 40 meV per Sc atom), ferromagnetic fcc Co (lower in r²SCAN than its usual form), ferromagnetic fcc Ni and fcc Ir.", "The relaxed crystal is itself among the listed phases, one from Alexandria.", "The magnetic order is undecided, since the lowest states are too close to rank with confidence."]}, "run_times": {"relaxation_and_ground_state": ["The learned potential PET-OMat, first guess at the structure, which DFT may not use (8 atoms): 5 s on 4 vCPUs (AMD EPYC).", "r²SCAN single point, 7 runs: from 11 s (8 atoms, 256 k-points, light settings) to 44 s (16 atoms, 128 k-points, spin-polarised, light settings) on 4 vCPUs (Intel Xeon), summing to 2.8 min.", "r²SCAN single point, 7 runs (spin-polarised): from 12 s (8 atoms, 864 k-points) to 49 s (16 atoms, 432 k-points) on 16 vCPUs (Intel Xeon), summing to 3.1 min.", "r²SCAN relaxation (8 atoms, 338 k-points, spin-polarised, 5 steps): 27 s on 16 vCPUs (Intel Xeon).", "r²SCAN single point with band energies (8 atoms, 864 k-points, bands at 180 k-points, spin-polarised): 32 s on 16 vCPUs (Intel Xeon).", "r²SCAN single point with density of states (8 atoms, 196 k-points, 1,568-point k-mesh for the density of states, spin-polarised): 12 s on 16 vCPUs (Intel Xeon).", "r²SCAN+SOC single point with density of states (8 atoms, 196 k-points, 1,568-point k-mesh for the density of states): 50 s on 16 vCPUs (Intel Xeon).", "Together these used 94 vCPU-minutes."]}}